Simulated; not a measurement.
{"formula": "Ag2HgGeF8", "space_group": "P2/m", "property": "spin–orbit splittings at the band edges", "method": {"name": "r²SCAN with spin–orbit coupling", "program": "dft", "known_error": "In our tests on 11 semiconductors with no atom heavier than tellurium, r²SCAN's split-off energies were typically 5% under the measured ones (in Carrier and Wei, arXiv:cond-mat/0403409), while its gaps are usually too narrow, and its spin splittings have had only one test against measurement (Sakano et al., arXiv:1205.3005)."}, "notes": ["The bands, and so the gap, were made self-consistent with spin–orbit coupling, with no atom moved.", "The crystal has an inversion, which with time reversal keeps every level twofold, so no band's spins are split.", "The remaining notes are on the crystal's structure and ground state.", "r²SCAN puts Cu's and Ag's filled d levels too high, so such a compound's gap is typically 1 to 2 eV too narrow, and can close."], "structure": {"cell": {"a": 4.99, "b": 7.224, "c": 5.108, "beta": 92.44}, "sites": [["Ag", "2i", 0, 0.2663, 0], ["Hg", "1g", 0.5, 0, 0.5], ["Ge", "1h", 0.5, 0.5, 0.5], ["F", "2m", 0.1872, 0, 0.234], ["F", "2n", 0.1982, 0.5, 0.2952], ["F", "4o", 0.3641, 0.3197, 0.7026]], "relaxed_in": "r²SCAN", "starting_structure": "a calculated one from the Alexandria database"}, "values": {"r²SCAN_gap_without_the_coupling_eV": 1.35, "r²SCAN_gap_with_the_coupling_eV": 1.31, "valence_top_at": "Γ", "conduction_bottom_at": "Γ", "valence_spin_splitting_meV": 0, "valence_spin_splitting_coefficient_α_eV_Å": 0, "conduction_spin_splitting_meV": 0, "conduction_spin_splitting_coefficient_α_eV_Å": 0}, "ground_state": {"method": "r²SCAN", "program": "dft", "energy_above_hull_meV_per_atom": 25, "magnetic_order": "none"}, "notes_on_the_results": {"notes": ["Without the coupling, neither edge is a threefold level that lies clear of the other bands, so no split-off energy is given."]}, "run_times": {"this_property": ["r²SCAN+SOC single point with band energies (12 atoms, 60 k-points, with a search for the band edges over many further k-points): 16 s on 16 vCPUs (Intel Xeon)."]}}